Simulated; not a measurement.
{"formula": "Ti6GaSn2", "space_group": "P-62m", "property": "magnetic moments under pressure", "method": {"name": "r²SCAN, from cells of slightly less and more volume with the shape and atoms relaxed, at 0 K", "program": "dft", "known_error": "In our tests of r²SCAN on three strongly magnetic metals, the net moment's fall with pressure was within 12% of the measured one in two of them, but three times too small in YFe₂, and in 29 crystals whose d ln m/d ln V was 1 or more, another meta-GGA found no magnetic order in half, and typically differed by a factor of two in the rest."}, "notes": ["The values leave out spin–orbit coupling."], "caution": "Some of these results are doubtful; see the notes after them.", "values": {"log_moment_slope_with_log_volume": 7.12, "hydrostatic_bulk_modulus_GPa": 112}, "structure": {"cell": {"a": 7.272, "c": 3.578}, "sites": [["Ti", "3f", 0.3896, 0, 0], ["Ti", "3g", 0.7528, 0, 0.5], ["Ga", "1a", 0, 0, 0], ["Sn", "2d", "1/3", "2/3", 0.5]], "relaxed_in": "r²SCAN", "starting_structure": "a calculated one from the Alexandria database"}, "ground_state": {"method": "r²SCAN", "program": "dft", "energy_above_hull_meV_per_atom": 52, "magnetic_order": "antiferromagnetic"}, "notes_on_the_results": {"notes": ["With 2% less and more volume (steps of 0.02 in ln V), and the shape and atoms relaxed, in the same magnetic order, the pressure changes by +2.34 and −2.15 GPa, which is a bulk modulus of 112 GPa. Each 1% of volume changes a by 0.26% and c by 0.48%.", "The integral of the spin density's size, which is 0.25 μB per atom, changes by −15.21% when squeezed and by +13.25% when stretched, so d ln m/d ln V is 7.12.", "Its elastic constants didn't settle whether the structure is mechanically stable, and these results are for it with its symmetry kept.", "The remaining notes are on the crystal's structure and ground state.", "Only some starts reach its moments, and DFT often gives such a metal moments that the real one lacks, so this one's may not be real.", "In its magnetic order, a distortion strains the crystal by up to 0.3% and shifts atoms by up to 0.01 Å, which is averaged out in the structure that is given."]}, "run_times": {"this_property": ["r²SCAN relaxation in a fixed cell, 8 runs (18 atoms, 300 k-points, spin-polarised): from 75 s (2 steps) to 4.3 min (4 steps) on 16 vCPUs, summing to 22 min."]}}